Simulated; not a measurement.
{"formula": "WTeSe3I", "space_group": "P-1", "property": "electric field gradients and quadrupole couplings", "method": {"name": "r²SCAN+rVV10", "program": "dft", "known_error": "In our tests on 74 crystals, 83 quadrupole couplings of various elements lay typically 10% from the measured ones, and within 25% four times in five, though small ones can be far off."}, "notes": ["The gradients are for atoms at rest. Vzz is the tensor's principal value of largest size. A coupling is the size of eQVzz/h, for the isotope's tabulated quadrupole moment Q (Stone, IAEA, INDC(NDS)-0833, 2021). A site's number counts its element's sites in the structure's order.", "Spin–orbit coupling is left out, which can move the gradients at and beside W, Te and I. In our tests it moved some heavy elements' by next to nothing, and Bi's in Bi₂Se₃ by over half.", "We haven't compared a gradient at W with measurement, so the known error doesn't cover it.", "The remaining notes are on the crystal's structure and ground state.", "Without spin–orbit coupling, a narrow gap in r²SCAN+rVV10 of a compound of Sb, Te, Hg or Tl can be too wide as well as too narrow."], "caution": "Some of these results are doubtful; see the notes after them.", "values": {"sites": {"W": {"Vzz_1e21_V_per_m2": 7.63, "asymmetry": 0.84}, "Te": {"Vzz_1e21_V_per_m2": 54.8, "asymmetry": 0.22}, "Se1": {"Vzz_1e21_V_per_m2": 24.7, "asymmetry": 0.1}, "Se2": {"Vzz_1e21_V_per_m2": 43.8, "asymmetry": 0.02}, "Se3": {"Vzz_1e21_V_per_m2": 19.8, "asymmetry": 0.04}, "I": {"Vzz_1e21_V_per_m2": -30.6, "asymmetry": 0.41, "Vzz_axis": "along a", "isotope": "127I", "quadrupole_coupling_size_MHz": 510, "highest_NQR_line_MHz": 148}}}, "structure": {"cell": {"a": 6.498, "b": 7.234, "c": 8.454, "alpha": 112.52, "beta": 103.14, "gamma": 101.26}, "sites": [["W", "2i", 0.2182, 0.0005, 0.4993], ["Te", "2i", 0.3884, 0.8815, 0.2053], ["Se", "2i", 0.0134, 0.8351, 0.6612], ["Se", "2i", 0.122, 0.3289, 0.6731], ["Se", "2i", 0.4542, 0.7494, 0.5334], ["I", "2i", 0.2411, 0.3672, 0.0564]], "relaxed_in": "r²SCAN+rVV10", "starting_structure": "a calculated one from the Open Quantum Materials Database"}, "ground_state": {"method": "r²SCAN+rVV10", "program": "dft", "energy_above_hull_meV_per_atom": 47, "magnetic_order": "none"}, "notes_on_the_results": {"notes": ["By Löwdin's projections, I's p orbital along the axis of Vzz holds 1.93 electrons, and the two across it 1.71 each on average. These counts move charge from anions to cations, so they compare only between sites with like neighbours, and to about 0.03 electron. In our tests such counts followed large changes of a gradient, but not always those of about 10%.", "Where the asymmetry is near 1, Vzz's sign and axis say little."]}, "run_times": {"this_property": ["r²SCAN+rVV10 single point with electric field gradients (12 atoms, 120 k-points): 24 s on 16 vCPUs (Intel Xeon).", "r²SCAN+rVV10 single point (12 atoms, 120 k-points): 29 s on 16 vCPUs (Intel Xeon).", "Together these used 14 vCPU-minutes."]}}